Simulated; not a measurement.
{"material": "Pm-3m ScPt₃(100) on Pnma Nb₂C(011)", "family": "joints between two conductors", "design": {"substrate": "Nb2C", "film": "ScPt3", "fit": 1}, "method": "One abrupt interface between two stoichiometric slabs in vacuum, at 0 K, with the film strained to the substrate. Indices are on the axes of each space group's standard setting. Each crystal was relaxed beforehand in r²SCAN+rVV10 in VASP. The learned potential PET-MAD ranked its faces and endings, and with D3 chose the arrangement, and but for magnetic metals and some other magnets set the film's thinning and inner displacements and each slab's far face, which DFT holds as they are. r²SCAN+rVV10 in our DFT code (PAW, 480 eV, dipole correction) relaxed up to 6 Å on each side of the interface, and the same atoms of each slab alone, for up to three pairs of endings. The values are those of the pair with the highest work of separation less the cost of its two cuts, which is the potential's less what the bare slabs gain in DFT.", "check_against_measurements": {"summary": "The works were compared with published values for 30 pairs. The 6 pairs of solid elements, whose values rest on estimated surface energies, were 0.27 J/m² off (root mean square), but the 24 of a metal on a carbide, nitride or boride, mostly measured as liquid drops and then raised by 28% (the median by which the solid metals' calculated surface energies exceed their liquids' measured surface tensions), were 1.3 J/m² too high on average, and their differences hardly beat predicting none (1.15 against 1.26 J/m²). The work functions of 41 faces, nearly all of elements, were 0.31 eV off, and 0.11 eV too low on average. Works between other compounds, and the distance, are unchecked. About a fifth of the library was added after this comparison: most of its magnets, ordered alloys and semimetals, every crystal of over 24 atoms, and those with Pr, Nd or a noble gas.", "properties": {"work of separation": {"bar": "missed, with an error in a change of 1.18 J/m², against a bar of 0.45 and 1.44 for predicting no change", "least_change_taken_as_resolved": "1.45 J/m²"}, "contact potential": {"bar": "missed, with an error in a change of 0.41 eV, against a bar of 0.30 and 0.82 for predicting no change", "least_change_taken_as_resolved": "0.45 eV"}}}, "warnings": ["Nothing tests how far the two crystals would react in time, or whether this interface could be grown. Other faces, endings or oxygen contents can give very different values."], "substrate": {"formula": "Nb2C", "space_group": "Pnma", "lattice_lengths_A": [10.951, 3.088, 4.964], "face": "(011)", "cells_in_the_ending": 1, "outer_planes_before_relaxing": "Nb₂, C₂ at 0.6 Å, Nb₄ at 1.3 Å, C₂ at 1.9 Å (the cut goes through a plane of Nb₄, and leaves it partly filled, with Nb₂)", "on_the_relaxed_bare_face": "each element's outermost atom lies at a depth of 0.0 Å for Nb and 0.3 Å for C", "bare_work_function_eV": 3.9}, "film": {"formula": "ScPt3", "space_group": "Pm-3m", "lattice_lengths_A": [3.973, 3.973, 3.973], "face": "(100)", "cells_in_the_ending": 1, "outer_planes_before_relaxing": "Pt₂, ScPt at 2.0 Å", "on_the_relaxed_bare_face": "each element's outermost atom lies at a depth of 0.0 Å for Pt and 1.9 Å for Sc", "note": "The lattice lengths are the unstrained crystal's, and the bare levels the strained film's.", "bare_work_function_eV": 5.27}, "fit": "4 cells of ScPt₃(100) on 1 of Nb₂C(011), with [011] along [01-1], in 64.0 Å² and 108 atoms; the film is strained by +4.0% and −2.6% in the plane and −0.6% along its normal", "values": {"work_of_separation_J_per_m2": 3.84, "shortest_distance_across_A": 2.12, "contact_potential_eV": 1.38}, "standard_errors": {}, "definitions": {"work_of_separation_J_per_m2": "The energy to part the interface into two relaxed slabs, with the film still strained.", "shortest_distance_across_A": "The shortest distance between an atom of the substrate and one of the film.", "contact_potential_eV": "The film's work function less the substrate's, on the bare faces that join."}, "search": ["the learned potential PET-MAD, with D3's dispersion, relaxed 32 placings of 2 pairs of endings, and has a work of separation of 4.15 J/m² for this one", "Nb₂C ends, before relaxing and in one cell of its face, in Nb₂, C₂ at 0.6 Å, Nb₄ at 1.3 Å, C₂ at 1.9 Å (the cut goes through a plane of Nb₄, and leaves it partly filled, with Nb₂)", "ScPt₃ ends, before relaxing and in one cell of its face, in Pt₂, ScPt at 2.0 Å"], "other_endings": ["in the same DFT with ScPt₃ ending in ScPt, Pt₂ at 2.0 Å, which ranks 0.40 J/m² behind: contact potential +0.73 eV and work of separation 3.44 J/m², with a bare work function of 4.62 eV for ScPt₃ and Sc–C nearest across (its joined cell's furthest atom, of Nb, moved 0.52 Å)"], "bonding": "shortest distance across 2.12 Å (Pt–C, the film's atom first); contacts within 1.17 times their covalent radii and 0.7 Å of both atoms' shortest: Pt–C 3.1 per nm² at 2.12–2.13 Å, Pt–Nb 28.1 per nm² at 2.49–3.41 Å", "structure": {"cell_A": [[5.846, 0.0, 0.0], [0.0, 10.951, 0.0], [0.0, 0.0, 38.4]], "symbols": "Nb Nb C C Nb Nb Nb Nb C C Nb Nb Nb Nb C C Nb Nb Nb Nb C C Nb Nb Nb Nb C C Nb Nb Nb Nb C C Nb Nb Nb Nb C C Nb Nb Nb Nb C C Nb Nb Nb Nb C C Nb Nb Nb Nb C C Nb Nb Sc Pt Pt Pt Sc Pt Pt Pt Sc Pt Pt Pt Sc Pt Pt Pt Sc Pt Pt Pt Sc Pt Pt Pt Sc Pt Pt Pt Sc Pt Pt Pt Sc Pt Pt Pt Sc Pt Pt Pt Sc Pt Pt Pt Sc Pt Pt Pt", "substrate_atoms": 60, "positions_from_the_learned_potential_A": [[3.92, 8.67, 7.34], [1.0, 7.76, 7.33], [4.96, 6.78, 7.62], [2.04, 9.65, 7.62], [2.97, 0.43, 8.4], [0.05, 5.05, 8.4], [0.17, 10.44, 8.35], [3.09, 5.98, 8.36], [4.08, 4.09, 8.87], [1.15, 1.38, 8.87], [5.1, 2.23, 9.51], [2.17, 3.24, 9.51], [2.23, 8.68, 9.71], [5.15, 7.74, 9.71], [3.25, 6.8, 10.31], [0.33, 9.62, 10.31], [1.34, 0.49, 10.94], [4.27, 4.98, 10.94], [4.27, 10.46, 10.88], [1.35, 5.96, 10.89], [2.36, 4.11, 11.51], [5.28, 1.37, 11.51], [3.39, 2.23, 12.15], [0.47, 3.24, 12.15], [0.57, 8.71, 12.25], [3.5, 7.72, 12.26], [1.61, 6.84, 12.88], [4.53, 9.59, 12.88], [5.52, 0.5, 13.5], [2.6, 4.97, 13.5], [2.63, 10.45, 13.52], [5.55, 5.98, 13.52], [0.7, 4.11, 14.14], [3.63, 1.36, 14.14], [1.74, 2.23, 14.74], [4.66, 3.25, 14.75], [4.74, 8.71, 14.88], [1.82, 7.71, 14.88], [5.78, 6.85, 15.53], [2.85, 9.57, 15.53], [3.86, 0.47, 16.17], [0.94, 5.01, 16.16], [0.95, 10.43, 16.1], [3.87, 5.99, 16.09], [4.9, 4.19, 16.72], [1.98, 1.28, 16.73], [0.09, 2.25, 17.2], [3.01, 3.22, 17.2], [3.02, 8.69, 17.55], [0.1, 7.73, 17.55], [4.01, 6.87, 18.1], [1.1, 9.55, 18.11], [2.13, 0.35, 18.81], [5.08, 5.12, 18.77], [5.11, 10.41, 18.81], [2.18, 6.0, 18.83], [3.22, 4.2, 19.15], [0.28, 1.28, 19.17], [4.35, 2.39, 19.55], [1.41, 3.11, 19.54], [4.57, 5.52, 31.07], [1.65, 5.52, 31.0], [0.19, 4.15, 29.07], [0.19, 6.89, 29.07], [4.57, 5.52, 27.09], [1.65, 5.52, 27.09], [0.18, 4.16, 25.15], [0.21, 6.9, 25.13], [4.55, 5.62, 23.21], [1.62, 5.56, 23.18], [0.06, 4.23, 21.32], [0.35, 6.87, 20.72], [4.57, 0.04, 31.07], [1.65, 0.04, 31.0], [0.19, 9.62, 29.07], [0.19, 1.41, 29.07], [4.57, 0.04, 27.09], [1.65, 0.04, 27.09], [0.18, 9.6, 25.15], [0.16, 1.4, 25.16], [4.55, 10.9, 23.17], [1.62, 10.92, 23.25], [0.34, 9.53, 21.11], [0.21, 1.31, 21.34], [1.65, 8.26, 31.07], [4.57, 8.26, 31.0], [3.11, 6.89, 29.07], [3.11, 9.62, 29.07], [1.65, 8.25, 27.09], [4.58, 8.26, 27.09], [3.12, 6.91, 25.12], [3.12, 9.6, 25.13], [1.77, 8.23, 23.05], [4.68, 8.26, 23.06], [3.21, 6.99, 21.08], [3.33, 9.64, 20.74], [1.65, 2.78, 31.07], [4.57, 2.78, 31.0], [3.11, 1.41, 29.07], [3.11, 4.15, 29.07], [1.65, 2.78, 27.09], [4.58, 2.78, 27.09], [3.1, 1.39, 25.14], [3.11, 4.16, 25.15], [1.62, 2.79, 23.24], [4.54, 2.77, 23.24], [2.97, 1.32, 21.33], [3.09, 4.24, 21.3]], "relaxed_positions_A": [[3.92, 8.67, 7.34], [1.0, 7.76, 7.33], [4.96, 6.78, 7.62], [2.04, 9.65, 7.62], [2.97, 0.43, 8.4], [0.05, 5.05, 8.4], [0.17, 10.44, 8.35], [3.09, 5.98, 8.36], [4.08, 4.09, 8.87], [1.15, 1.38, 8.87], [5.1, 2.23, 9.51], [2.17, 3.24, 9.51], [2.23, 8.68, 9.71], [5.15, 7.74, 9.71], [3.25, 6.8, 10.31], [0.33, 9.62, 10.31], [1.34, 0.49, 10.94], [4.27, 4.98, 10.94], [4.27, 10.46, 10.88], [1.35, 5.96, 10.89], [2.36, 4.11, 11.51], [5.28, 1.37, 11.51], [3.39, 2.23, 12.15], [0.47, 3.24, 12.15], [0.57, 8.71, 12.25], [3.5, 7.72, 12.26], [1.61, 6.84, 12.88], [4.53, 9.59, 12.88], [5.52, 0.5, 13.5], [2.6, 4.97, 13.5], [2.63, 10.45, 13.52], [5.55, 5.98, 13.52], [0.7, 4.11, 14.14], [3.63, 1.36, 14.14], [1.73, 2.22, 14.74], [4.66, 3.25, 14.75], [4.75, 8.71, 14.88], [1.83, 7.71, 14.88], [5.78, 6.86, 15.53], [2.86, 9.57, 15.53], [3.85, 0.46, 16.15], [0.93, 5.01, 16.14], [0.95, 10.43, 16.11], [3.87, 5.99, 16.1], [4.91, 4.17, 16.73], [1.98, 1.29, 16.73], [0.07, 2.22, 17.23], [2.99, 3.23, 17.23], [3.04, 8.69, 17.55], [0.11, 7.72, 17.57], [4.01, 6.87, 18.11], [1.1, 9.53, 18.11], [2.11, 0.34, 18.82], [5.06, 5.11, 18.76], [5.11, 10.4, 18.84], [2.19, 6.0, 18.85], [3.2, 4.2, 19.18], [0.26, 1.27, 19.2], [4.35, 2.4, 19.58], [1.42, 3.1, 19.58], [4.57, 5.53, 31.1], [1.64, 5.53, 31.03], [0.19, 4.16, 29.1], [0.18, 6.9, 29.1], [4.57, 5.53, 27.12], [1.65, 5.53, 27.12], [0.17, 4.18, 25.16], [0.21, 6.92, 25.16], [4.55, 5.63, 23.22], [1.63, 5.56, 23.2], [0.07, 4.28, 21.32], [0.34, 6.88, 20.69], [4.57, 0.06, 31.1], [1.64, 0.06, 31.03], [0.19, 9.64, 29.1], [0.18, 1.43, 29.1], [4.57, 0.06, 27.12], [1.65, 0.06, 27.12], [0.17, 9.62, 25.18], [0.16, 1.42, 25.18], [4.55, 10.92, 23.19], [1.6, 10.94, 23.27], [0.38, 9.51, 21.15], [0.24, 1.29, 21.33], [1.65, 8.27, 31.1], [4.57, 8.27, 31.03], [3.11, 6.9, 29.1], [3.11, 9.64, 29.1], [1.64, 8.27, 27.12], [4.57, 8.27, 27.12], [3.13, 6.92, 25.14], [3.12, 9.62, 25.16], [1.73, 8.25, 23.14], [4.68, 8.28, 23.09], [3.14, 7.05, 21.18], [3.38, 9.65, 20.74], [1.65, 2.8, 31.1], [4.57, 2.8, 31.03], [3.11, 1.43, 29.1], [3.11, 4.16, 29.1], [1.64, 2.79, 27.12], [4.57, 2.79, 27.12], [3.1, 1.41, 25.15], [3.11, 4.17, 25.17], [1.61, 2.82, 23.24], [4.56, 2.78, 23.22], [2.98, 1.33, 21.37], [3.11, 4.3, 21.3]], "largest_force_eV_per_A": 0.034}, "run_times": ["structure search with the learned potential PET-MAD and D3 (108 atoms): 244 s on 16 vCPUs (AMD EPYC).", "r²SCAN+rVV10 relaxation of a slab in our DFT code, 5 runs (48 to 108 atoms): 31 to 513 s each on 16 vCPUs (AMD EPYC, Intel Xeon).", "r²SCAN+rVV10 single point of a slab in our DFT code, 5 runs (48 to 108 atoms): 45 to 429 s each on 16 vCPUs (Intel Xeon)."]}